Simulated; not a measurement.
{"material": "amorphous In₄₉Ga₂₂Zn₂₂Sn₇ oxide", "family": "amorphous oxide semiconductors", "design": {"base": "In", "second": "Sn", "second_percent": 7, "third": "Zn", "third_percent": 22, "fourth": "Ga", "fourth_percent": 22}, "nominal_atomic_percent": {"Ga": 9.07, "In": 20.21, "O": 58.76, "Sn": 2.89, "Zn": 9.07}, "method": "The learned potential PET-MAD-S 1.6 cooled 6 melts of about 100 atoms (starting temperature 3100 to 3700 K) at 69 to 81 K/ps, with its pressure corrected to DFT's, to 45% of their starting temperature, and then to 300 K in a few ps. r²SCAN+rVV10 then relaxed each glass's atoms and volume at 0 K. Springs kept the hot anions from pairing. So fast a quench leaves more disorder than a real glass has, and the composition may really crystallise or unmix. VASP then calculated the cells in r²SCAN+rVV10 at one k-point, without spin. A cell counts as relaxed if no force is over 0.15 eV/Å. A learned potential proposes how the ions follow a strain or a field, and directions in which it slides are pinned. That can leave one cell's modulus a fifth too high. The moduli are Voigt's averages, an upper bound. Neighbours are counted within 1.32 times the cation's usual distance to its three nearest anions, and their means are over the cations. The mean bond length averages each kind of bond's median. The formation energy is from the elements' crystals and molecules, whose runs had their own cutoff and k-meshes, with no correction. The electrons' responses are plain r²SCAN's. ε∞ is from our DFT code, by perturbation theory on a 3×3×3 mesh, with the cells as VASP had relaxed them. The ions' part of κ is VASP's, with Born charges from a finite field at one k-point. The spectrum is VASP's, of independent electrons on a 3×3×3 mesh, with the empty bands raised by HSE06's shift. Tauc's line is fitted where α is 30,000 to 200,000 per cm, and no gap is given where it ends well below the cells' lowest transitions. The index is at 633 nm, from our DFT code's ε∞, with that spectrum's dispersion.", "check_against_measurements": {"summary": "Against measurements on dense films and bulk glasses of oxides and oxynitrides, this method's mean error, and its root-mean-square error in a change, were: density 1% low and 5% (45 cases); Young's modulus 18% low and 21% (29 cases); index 1% high and 3% (34 cases); dielectric constant κ 3% low and 37% (76 cases); Tauc gap 13% low and 23% (31 cases, and 1 with no value). Over amorphous materials of all sorts, they were 1% high and 2% for 50 bond lengths, and 1% high and 13% for 53 coordination numbers. No formation energy or thermal conductivity was compared. Those cases had ε∞ from VASP's finite field at one k-point, so the index and κ with our DFT code's ε∞ haven't been compared with measurements.", "properties": {"density": {"bar": "met", "least_change_taken_as_resolved": "12%"}, "Young's modulus": {"bar": "missed, with an error in a change of 21% (23% among films), against a bar of 11% and 64% for predicting no change", "least_change_taken_as_resolved": "26%"}, "refractive index": {"bar": "missed, with an error in a change of 4.1% among films, against a bar of 3.5% and 19% for predicting no change", "least_change_taken_as_resolved": "7%"}, "dielectric constant κ": {"bar": "missed, with an error in a change of 37% (45% among films), against a bar of 15% and 90% for predicting no change", "least_change_taken_as_resolved": "57%"}, "mean bond length": {"bar": "missed, with an error in a change of 2.7% among films, against a bar of 2% and 22% for predicting no change", "least_change_taken_as_resolved": "4%"}, "mean coordination number": {"bar": "missed, with an error in a change of 13% (15% among films), against a bar of 10% and 69% for predicting no change", "least_change_taken_as_resolved": "17%"}}}, "density_g_per_cm3": {"mean": 6.336, "standard_error": 0.057, "cells": 6}, "youngs_modulus_gpa": {"mean": 113.26, "standard_error": 3.149, "cells": 6}, "refractive_index": {"mean": 2.119, "standard_error": 0.009, "cells": 4}, "static_dielectric_constant": {"mean": 14.211, "standard_error": 0.365, "cells": 4}, "mean_coordination": {"mean": 5.166, "standard_error": 0.069, "cells": 6}, "mean_bond_length_angstrom": {"mean": 2.072, "standard_error": 0.005, "cells": 6}, "formation_energy_ev_per_atom": {"mean": -1.795, "standard_error": 0.007, "cells": 6}, "reuss_lower_bound_on_youngs_modulus_gpa": 106.254, "neighbours": {"Ga": {"O": {"number": 4.564, "median_distance_angstrom": 1.89}}, "In": {"O": {"number": 5.702, "median_distance_angstrom": 2.163}}, "O": {"Ga": {"number": 0.713, "median_distance_angstrom": 1.89}, "In": {"number": 1.96, "median_distance_angstrom": 2.163}, "Sn": {"number": 0.273, "median_distance_angstrom": 2.065}, "Zn": {"number": 0.679, "median_distance_angstrom": 2.004}}, "Sn": {"O": {"number": 5.647, "median_distance_angstrom": 2.065}}, "Zn": {"O": {"number": 4.426, "median_distance_angstrom": 2.004}}}, "notes_on_the_results": {"remarks": ["HSE06's highest filled and lowest empty levels at Γ, which may be a defect's, lie 2.31, 2.18, 2.51, 2.20 eV apart in the cells. It puts the six levels on each side of the gap 1.16 eV further apart, on average, than r²SCAN does.", "No Tauc gap is given, since the fitted line ends below the cells' lowest transitions.", "The cells' own indices are 2.143, 2.102, 2.105, 2.124, and those cells' mean density is 6.346 g/cm³."]}, "run_times": ["r²SCAN response to a field in our DFT code, 4 runs (97 to 102 atoms): 27 to 33 s each on one H100."]}